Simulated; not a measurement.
{"formula": "MgZn4Se5", "space_group": "P3m1", "property": "surface energy and band edges", "of": {"face": "(0 1 -1 1)", "terminations": ["Mg, with half a plane of Se at 0.27 Å and Zn at 0.70 Å beneath it as cut", "half a plane of Se, with Zn at 0.26 Å and Se at 0.68 Å beneath it as cut"]}, "method": {"name": "r²SCAN on a slab", "program": "dft"}, "notes": ["The cut isn't flat, but goes round some atoms.", "The cut breaks 6.7 Zn–Se (2.47 Å) and 1.5 Mg–Se (2.52 Å) bonds per nm², for the two new faces together.", "The slab's two sides differ, so its energy and stress are their means, and any pair of numbers is in the order of the terminations.", "The slab is bare and stoichiometric. A learned potential (PET-OMat) chose its cut.", "The remaining notes are on the crystal's structure and ground state.", "The gap in r²SCAN is typically 20 to 30% too narrow, by our tests."], "caution": "Some of these results are doubtful; see the notes after them.", "values": {"mean_surface_energy_J_per_m2": null, "ionisation_energy_eV": null, "electron_affinity_eV": null}, "structure": {"cell": {"a": 4.038, "c": 33.209}, "sites": [["Mg", "1a", 0, 0, 0], ["Mg", "1a", 0, 0, 0.2048], ["Zn", "1a", 0, 0, 0.4056], ["Zn", "1a", 0, 0, 0.6024], ["Zn", "1a", 0, 0, 0.7992], ["Zn", "1b", "1/3", "2/3", 0.1023], ["Zn", "1b", "1/3", "2/3", 0.3073], ["Zn", "1b", "1/3", "2/3", 0.504], ["Zn", "1b", "1/3", "2/3", 0.7008], ["Zn", "1b", "1/3", "2/3", 0.8974], ["Se", "1a", 0, 0, 0.127], ["Se", "1a", 0, 0, 0.3315], ["Se", "1a", 0, 0, 0.5283], ["Se", "1a", 0, 0, 0.7251], ["Se", "1a", 0, 0, 0.9222], ["Se", "1b", "1/3", "2/3", 0.0285], ["Se", "1b", "1/3", "2/3", 0.2334], ["Se", "1b", "1/3", "2/3", 0.4299], ["Se", "1b", "1/3", "2/3", 0.6267], ["Se", "1b", "1/3", "2/3", 0.8234]], "relaxed_in": "r²SCAN", "starting_structure": "a calculated one from the Alexandria database", "slab": {"atoms": 200, "thickness_A": 17.4, "surface_cell": {"a": 8.08, "b": 33.45, "gamma": 93.5}}}, "ground_state": {"method": "r²SCAN", "program": "dft", "energy_above_hull_meV_per_atom": 14, "magnetic_order": "none"}, "notes_on_the_results": {"notes": ["As cut, the slab has an electric field inside, from a polar cut or from charge that passes between its sides, and it wasn't relaxed. Another termination of this face needn't have one. Such a field tilts a slab's levels, and makes its energy depend on its thickness. So its figures are unreliable, and none is given as a value."], "on_the_method": {"known_error": "None applies, since it gives no value."}}, "run_times": {"this_property": ["The learned potential PET-OMat, first guess at the structure, which DFT may not use (20 atoms): 9 s on 4 vCPUs (AMD EPYC).", "The learned potential PET-OMat, screening and relaxations of candidate slabs, 4 runs (at most 128 atoms): from 51 s (1 face) to 6.1 min (15 faces) on 16 vCPUs (AMD EPYC), summing to 15 min.", "r²SCAN relaxation in a fixed cell, 4 runs (cell with vacuum): from 2.8 min (60 atoms, 4 k-points, 3 steps) to 4.2 h (180 atoms, 3 k-points, 5 steps) on 16 vCPUs, summing to 4.9 h.", "r²SCAN single point, 11 runs: from 35 s (40 atoms, 21 k-points) to 26 min (180 atoms, 3 k-points, cell with vacuum) on 16 vCPUs, summing to 1.9 h.", "r²SCAN single point, 2 runs (20 atoms): 52 s (36 k-points) and 69 s (35 k-points) on 4 vCPUs (AMD EPYC).", "r²SCAN single point, 6 runs (200 atoms, cell with vacuum): from 24 min (3 k-points) to 2.5 h (14 k-points) on 32 vCPUs, summing to 7.3 h.", "r²SCAN single point with band energies (180 atoms, 3 k-points, bands at 11 k-points, cell with vacuum): 33 min on 32 vCPUs (AMD EPYC).", "r²SCAN single point with band energies, 2 runs (20 atoms, bands at 1 k-point): 23 s (25 k-points) and 28 s (36 k-points) on 4 vCPUs (AMD EPYC).", "r²SCAN single point with band energies (100 atoms, 5 k-points, bands at 15 k-points, cell with vacuum): 30 min on 16 vCPUs (Intel Xeon).", "HSE06 single point, 2 runs: 3.9 min (20 atoms, 36 k-points) and 51 min (60 atoms, 3 k-points, cell with vacuum) on 16 vCPUs.", "HSE06 single point, out of memory (120 atoms, 2 k-points, cell with vacuum): 13 s on 16 vCPUs (AMD EPYC).", "Together these used 385 vCPU-hours.", "These runs were for 5 cuts of its faces together."]}}